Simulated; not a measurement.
{"formula": "Mg2TeSe", "space_group": "P4/mmm", "property": "spin–orbit splittings at the band edges", "method": {"name": "r²SCAN with spin–orbit coupling", "program": "dft", "known_error": "In our tests on 11 semiconductors with no atom heavier than tellurium, r²SCAN's split-off energies were typically 5% under the measured ones (in Carrier and Wei, arXiv:cond-mat/0403409), while its gaps are usually too narrow, and its spin splittings have had only one test against measurement (Sakano et al., arXiv:1205.3005)."}, "notes": ["The bands, and so the gap, were made self-consistent with spin–orbit coupling, with no atom moved.", "The crystal has an inversion, which with time reversal keeps every level twofold, so no band's spins are split.", "The remaining notes are on the crystal's structure and ground state.", "The gap in r²SCAN is typically 20 to 30% too narrow, by our tests.", "With spin–orbit coupling a gap in r²SCAN is usually too narrow, so it needn't be nearer the real one than the gap without."], "caution": "The crystal's structure or ground state is in some doubt; see the notes after the results.", "structure": {"cell": {"a": 4.057, "c": 5.717}, "sites": [["Mg", "1a", 0, 0, 0], ["Mg", "1d", 0.5, 0.5, 0.5], ["Te", "1b", 0, 0, 0.5], ["Se", "1c", 0.5, 0.5, 0]], "relaxed_in": "r²SCAN", "starting_structure": "a calculated one from the Alexandria database"}, "values": {"r²SCAN_gap_without_the_coupling_eV": 1.31, "r²SCAN_gap_with_the_coupling_eV": 1.1, "valence_top_at": "Γ", "conduction_bottom_at": "M", "valence_split_off_energy_eV": 0.66, "valence_spin_splitting_meV": 0, "valence_spin_splitting_coefficient_α_eV_Å": 0, "conduction_spin_splitting_meV": 0, "conduction_spin_splitting_coefficient_α_eV_Å": 0}, "ground_state": {"method": "r²SCAN", "program": "dft", "energy_above_hull_meV_per_atom": 99, "magnetic_order": "none"}, "notes_on_the_results": {"notes": ["Without the coupling, the valence edge at Γ has three levels within 43 meV. With it, the second pair of levels there lies 40 meV lower than the first, and the third 677 meV lower. That fits one threefold level which the crystal field has split, with a split-off energy of 656 meV, though the levels' orbitals weren't examined.", "Without the coupling, the conduction edge isn't a threefold level that lies clear of the other bands, so it gets no split-off energy.", "The remaining notes are on the crystal's structure and ground state.", "Another structure of this formula, one from Alexandria in space group I-42d, lies 84 meV per atom below the crystal."]}, "run_times": {"this_property": ["r²SCAN+SOC single point with band energies (4 atoms, 96 k-points, with a search for the band edges over many further k-points): 6 s on 16 vCPUs (AMD EPYC)."]}}